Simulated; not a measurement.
{"material": "amorphous SiO₂/largely crystalline HfO₂ with an oxide layer of 75% Li and 25% Na", "family": "dipole layers between amorphous silica and largely crystalline hafnia", "design": {"dopant": "Li", "codopant": "Na", "share": 25}, "added_cations_1e14_per_cm2": {"Li": 5.44, "Na": 1.81}, "method": "Learned potentials made this structure. NEP89 quenched the two films, and PET-MAD relaxed them, and then, with every mass set to 25 u, melted the middle of the stack at 5000 K, held it at 3200 K for 4.5 ps, cooled it to 1400 K in 9 ps and then to 100 K, and relaxed it. r²SCAN at 500 eV (PAW, Γ point, dipole correction) then relaxed it for up to 12 steps, towards 0.12 eV/Å. Atoms tagged 0 stayed where the potentials put them, and those tagged 2 moved as one body. The undoped stacks' and crystalline oxides' values were calculated beforehand in the DFT code, with the same PAW files. A threshold shift is the vacuum step of a blank, which is the same stack with a layer of HfO₂, less this stack's.", "check_against_measurements": "This method missed its check: for six elements, differences between mean shifts were 0.32 V off, where 0.25 was allowed and predicting no change gives 0.44. That supports a large change's direction, and not its size. The other quantities are unchecked. No measured shift was compared for Li. No measured shift was compared for Na.", "limits": "There is no silicon channel, gate metal or fixed charge, and the layer was put at the interface by hand. The potentials have no explicit long-range electrostatics. PET-MAD's energies favour large dipoles more than r²SCAN's do, so it probably exaggerates differences between layers. The slab's free faces can set its gap. The melt's height is fixed by an assumed volume for each oxide, which the added thickness mostly repeats.", "note": "This is one small glass. Its step scatters from glass to glass by 0.6 to 1.2 V, depending on the layer, so only the mean of many is a prediction. A state's shares are as the DFT code divides it among the atoms, and another division would give other shares.", "zero_of_the_shifts": "The blank only adds HfO₂ to HfO₂, which should shift nothing, yet its vacuum step lies 0.26 ± 0.05 V from that of the stack with no layer, for an unknown cause. So the zero of these shifts is unsure by about that much, and those from the blank were mostly more negative than the measured ones.", "threshold_shift_of_all_cells_V": {"mean": -1.028, "standard_error": 0.078, "cells": 127, "mean_from_the_stack_with_no_layer": -0.762}, "r2SCAN": {"vacuum_step_hafnia_less_silica_eV": 0.537, "slab_gap_eV": 3.613, "highest_filled_state_shares": {"O": 0.95, "Si": 0.0, "Hf": 0.05, "Li": 0.0, "Na": 0.0}, "lowest_empty_state_shares": {"O": 0.67, "Si": 0.2, "Hf": 0.08, "Li": 0.05, "Na": 0.01}, "threshold_shift_V": -1.64, "largest_force_left_eV_per_angstrom": 0.074, "dopants": {"Li": {"effective_coordination_number": 2.65, "oxygen_bond_angstrom": 1.921, "share_of_its_oxygens_on_Si": 0.56, "share_of_its_oxygens_on_Hf": 0.69}, "Na": {"effective_coordination_number": 4.2, "oxygen_bond_angstrom": 2.354, "share_of_its_oxygens_on_Si": 0.11, "share_of_its_oxygens_on_Hf": 0.89}}, "Si_O_Si_bridges": 41, "oxygens_on_one_Si": 14, "O_O_bonds": 0}, "structure_from_the_learned_potentials": {"cell_angstrom": [10.5, 10.5, 28.0], "elements": "O Si O Si O O Si Si O Si O Si O O O O Si O O O O Si Si O O O Si O O O O O Si O O O O Si O O O O Si O O Si Si Si O O O Si O O Si O O O O O O Si Si O O O O O Si Si Si Si O O O O O Hf O Hf O Hf O O O O Hf O O O Hf O O O Hf Hf O O O O O Hf O O O Hf O O O O O Hf Hf Hf Hf Hf Hf O O Hf O O O O Hf Hf O Hf O O Hf O Hf O O O O Hf Hf Hf O O O O O O Li Li Na Li O Li Li Li Na O", "tags": "110001111000001110101000011001101010100010010100000011001001111111111100121211121111221212211211111221221222122112122122212212122222111122121211111111111111", "positions_angstrom": [[1.83, 8.046, 15.362], [6.253, 2.708, 11.411], [5.775, 4.204, 5.756], [0.482, 7.724, 6.4], [7.397, 4.171, 7.766], [5.014, 3.756, 11.348], [7.943, 10.102, 11.592], [0.71, 6.848, 15.083], [7.321, 3.396, 12.417], [7.151, 4.893, 6.319], [1.87, 5.605, 8.635], [2.647, 4.184, 8.645], [4.549, 8.046, 6.657], [10.038, 4.964, 7.631], [6.856, 2.515, 9.876], [7.482, 5.149, 10.196], [6.576, 6.468, 9.936], [0.224, 9.252, 5.855], [7.747, 7.604, 9.765], [6.677, 8.81, 7.77], [5.867, 1.284, 12.107], [1.114, 0.074, 6.308], [10.056, 5.0, 6.0], [2.691, 8.866, 8.56], [0.391, 0.531, 7.676], [2.733, 3.73, 10.173], [3.505, 4.269, 11.494], [0.072, 7.45, 7.975], [1.223, 1.496, 5.526], [10.035, 5.882, 10.106], [9.787, 7.626, 14.703], [8.544, 4.627, 5.495], [2.379, 8.835, 10.182], [0.797, 4.043, 5.519], [3.011, 0.546, 13.08], [3.434, 2.932, 5.811], [7.012, 10.076, 10.259], [5.918, 7.465, 7.288], [4.088, 4.281, 7.91], [10.306, 6.548, 5.517], [3.393, 5.923, 11.581], [8.363, 1.619, 7.861], [0.286, 5.98, 8.656], [9.586, 3.484, 10.925], [2.669, 10.062, 6.361], [8.11, 4.324, 13.51], [9.507, 0.617, 8.483], [7.537, 9.067, 9.116], [5.611, 6.534, 8.581], [2.092, 7.518, 6.348], [8.942, 9.605, 8.588], [4.738, 3.371, 6.713], [8.571, 1.097, 11.978], [9.995, 1.143, 9.908], [7.131, 2.637, 8.251], [1.788, 3.089, 7.773], [8.827, 5.457, 12.458], [5.706, 2.26, 7.484], [6.842, 6.506, 6.351], [4.24, 7.695, 13.408], [1.913, 10.292, 10.831], [9.803, 1.922, 11.277], [4.327, 7.262, 11.874], [5.775, 6.823, 11.284], [2.684, 3.728, 12.733], [3.833, 8.532, 10.947], [9.228, 9.121, 11.651], [1.312, 7.755, 10.609], [1.626, 0.365, 12.362], [8.928, 4.977, 10.916], [1.808, 2.898, 6.135], [3.081, 8.616, 6.995], [9.037, 0.394, 18.833], [2.04, 9.01, 22.501], [9.251, 5.437, 18.875], [5.54, 9.008, 22.497], [7.499, 7.034, 17.043], [0.348, 6.634, 18.39], [1.895, 10.45, 18.822], [3.791, 2.61, 22.063], [0.61, 10.02, 13.317], [3.831, 0.895, 18.23], [2.253, 2.356, 18.218], [7.257, 9.577, 12.951], [3.793, 4.08, 20.672], [7.292, 4.079, 20.681], [6.604, 0.782, 14.079], [2.049, 6.567, 22.445], [3.702, 4.782, 16.71], [0.29, 4.083, 20.684], [7.29, 2.606, 22.067], [0.64, 5.864, 16.404], [5.367, 10.048, 14.867], [9.04, 6.566, 22.452], [3.734, 6.332, 18.106], [1.707, 3.864, 17.138], [3.274, 10.111, 16.572], [2.184, 7.69, 18.255], [1.961, 5.22, 18.74], [2.044, 3.759, 22.493], [7.294, 1.354, 20.481], [3.99, 8.654, 15.226], [3.798, 6.608, 20.486], [0.283, 1.357, 20.486], [10.224, 8.296, 17.625], [5.543, 5.197, 20.969], [0.288, 9.328, 20.687], [7.293, 6.606, 20.49], [5.825, 2.471, 14.702], [3.789, 9.328, 20.68], [9.038, 3.757, 22.501], [0.943, 3.792, 13.678], [0.22, 1.385, 18.375], [3.792, 7.859, 22.073], [1.427, 9.305, 17.163], [0.29, 7.862, 22.08], [9.04, 5.198, 20.976], [7.201, 4.975, 14.63], [5.542, 1.314, 22.433], [7.29, 7.858, 22.077], [3.789, 1.353, 20.481], [10.372, 3.066, 17.403], [7.292, 9.326, 20.682], [5.542, 6.564, 22.446], [9.353, 9.365, 13.783], [0.289, 2.61, 22.071], [5.524, 0.126, 18.847], [5.541, 10.442, 20.964], [0.292, 6.609, 20.495], [9.038, 9.01, 22.505], [2.039, 10.446, 20.97], [5.538, 3.756, 22.493], [7.354, 5.656, 18.282], [1.055, 5.837, 13.822], [8.476, 0.339, 14.836], [5.417, 5.539, 18.867], [2.038, 1.318, 22.437], [9.039, 10.446, 20.97], [5.514, 3.753, 16.167], [2.043, 5.199, 20.971], [7.048, 3.957, 17.3], [9.036, 1.315, 22.444], [0.679, 1.825, 12.189], [4.496, 7.465, 16.637], [0.368, 0.401, 16.616], [1.685, 3.079, 15.251], [10.009, 8.032, 10.363], [1.523, 6.58, 11.998], [8.024, 9.064, 17.881], [4.367, 0.076, 11.917], [4.698, 2.211, 17.063], [7.196, 1.231, 18.695], [7.945, 6.538, 15.375], [9.743, 1.698, 15.651], [3.498, 1.494, 15.003], [9.439, 3.467, 14.0]]}, "structure_after_r2SCAN": {"cell_angstrom": [10.5, 10.5, 28.0], "elements": "O Si O Si O O Si Si O Si O Si O O O O Si O O O O Si Si O O O Si O O O O O Si O O O O Si O O O O Si O O Si Si Si O O O Si O O Si O O O O O O Si Si O O O O O Si Si Si Si O O O O O Hf O Hf O Hf O O O O Hf O O O Hf O O O Hf Hf O O O O O Hf O O O Hf O O O O O Hf Hf Hf Hf Hf Hf O O Hf O O O O Hf Hf O Hf O O Hf O Hf O O O O Hf Hf Hf O O O O O O Li Li Na Li O Li Li Li Na O", "tags": "110001111000001110101000011001101010100010010100000011001001111111111100121211121111221212211211111221221222122112122122212212122222111122121211111111111111", "positions_angstrom": [[1.812, 8.06, 15.285], [6.258, 2.73, 11.397], [5.775, 4.204, 5.756], [0.482, 7.724, 6.4], [7.397, 4.171, 7.766], [5.026, 3.784, 11.304], [7.929, 10.142, 11.587], [0.683, 6.877, 15.019], [7.332, 3.432, 12.374], [7.151, 4.893, 6.319], [1.87, 5.605, 8.635], [2.647, 4.184, 8.645], [4.549, 8.046, 6.657], [10.038, 4.964, 7.631], [6.864, 2.525, 9.863], [7.476, 5.157, 10.173], [6.579, 6.478, 9.936], [0.224, 9.252, 5.855], [7.757, 7.603, 9.747], [6.677, 8.81, 7.77], [5.872, 1.308, 12.076], [1.114, 0.074, 6.308], [10.056, 5.0, 6.0], [2.691, 8.866, 8.56], [0.391, 0.531, 7.676], [2.734, 3.722, 10.164], [3.517, 4.289, 11.472], [0.072, 7.45, 7.975], [1.223, 1.496, 5.526], [10.028, 5.895, 10.09], [9.772, 7.674, 14.635], [8.544, 4.627, 5.495], [2.373, 8.848, 10.18], [0.797, 4.043, 5.519], [3.012, 0.611, 13.006], [3.434, 2.932, 5.811], [7.003, 10.08, 10.246], [5.918, 7.465, 7.288], [4.088, 4.281, 7.91], [10.306, 6.548, 5.517], [3.414, 5.94, 11.516], [8.363, 1.619, 7.861], [0.286, 5.98, 8.656], [9.581, 3.502, 10.869], [2.669, 10.062, 6.361], [8.114, 4.361, 13.477], [9.507, 0.617, 8.483], [7.537, 9.067, 9.116], [5.611, 6.534, 8.581], [2.092, 7.518, 6.348], [8.942, 9.605, 8.588], [4.738, 3.371, 6.713], [8.563, 1.141, 11.939], [10.006, 1.16, 9.888], [7.131, 2.637, 8.251], [1.788, 3.089, 7.773], [8.831, 5.488, 12.422], [5.706, 2.26, 7.484], [6.842, 6.506, 6.351], [4.219, 7.693, 13.385], [1.893, 10.308, 10.79], [9.8, 1.951, 11.248], [4.331, 7.28, 11.854], [5.793, 6.864, 11.28], [2.701, 3.768, 12.716], [3.83, 8.551, 10.93], [9.22, 9.171, 11.635], [1.309, 7.761, 10.6], [1.618, 0.407, 12.317], [8.92, 4.988, 10.895], [1.808, 2.898, 6.135], [3.081, 8.616, 6.995], [8.98, 0.412, 18.725], [1.988, 9.024, 22.409], [9.202, 5.466, 18.777], [5.489, 9.022, 22.405], [7.446, 7.051, 16.96], [0.289, 6.668, 18.314], [1.832, 10.466, 18.728], [3.739, 2.624, 21.971], [0.606, 10.065, 13.272], [3.775, 0.903, 18.17], [2.201, 2.377, 18.15], [7.256, 9.624, 12.949], [3.742, 4.094, 20.58], [7.241, 4.092, 20.589], [6.572, 0.827, 14.08], [1.997, 6.581, 22.353], [3.634, 4.819, 16.643], [0.238, 4.096, 20.592], [7.238, 2.62, 21.975], [0.581, 5.885, 16.32], [5.339, 10.072, 14.823], [8.988, 6.58, 22.36], [3.678, 6.356, 18.062], [1.652, 3.878, 17.093], [3.221, 10.131, 16.488], [2.125, 7.714, 18.168], [1.9, 5.244, 18.658], [1.992, 3.772, 22.401], [7.243, 1.367, 20.389], [3.962, 8.67, 15.211], [3.747, 6.622, 20.394], [0.231, 1.37, 20.394], [10.164, 8.321, 17.532], [5.491, 5.211, 20.877], [0.236, 9.342, 20.595], [7.242, 6.62, 20.398], [5.77, 2.524, 14.638], [3.737, 9.342, 20.588], [8.987, 3.771, 22.409], [0.945, 3.829, 13.633], [0.155, 1.395, 18.288], [3.74, 7.873, 21.981], [1.367, 9.328, 17.084], [0.238, 7.875, 21.988], [8.989, 5.212, 20.884], [7.195, 5.031, 14.564], [5.49, 1.328, 22.341], [7.239, 7.872, 21.985], [3.738, 1.367, 20.389], [10.32, 3.08, 17.303], [7.241, 9.339, 20.59], [5.49, 6.578, 22.354], [9.345, 9.442, 13.784], [0.237, 2.624, 21.979], [5.47, 0.128, 18.744], [5.49, 10.456, 20.872], [0.241, 6.623, 20.403], [8.987, 9.023, 22.413], [1.987, 10.459, 20.878], [5.486, 3.77, 22.401], [7.306, 5.673, 18.197], [1.04, 5.872, 13.756], [8.45, 0.422, 14.811], [5.368, 5.549, 18.77], [1.987, 1.332, 22.345], [8.987, 10.459, 20.878], [5.43, 3.778, 16.134], [1.992, 5.212, 20.879], [6.995, 3.975, 17.211], [8.985, 1.329, 22.352], [0.684, 1.867, 12.14], [4.482, 7.496, 16.605], [0.321, 0.422, 16.511], [1.665, 3.101, 15.185], [10.002, 8.028, 10.424], [1.554, 6.611, 12.01], [7.959, 9.062, 17.834], [4.374, 0.104, 11.883], [4.635, 2.232, 17.006], [7.153, 1.204, 18.606], [7.915, 6.592, 15.297], [9.709, 1.816, 15.63], [3.455, 1.513, 14.963], [9.441, 3.5, 13.95]]}, "run_times": ["melt and quench of 2 cells with the learned potential PET-MAD, 64 runs (156 atoms): 2,222 to 4,991 s each on 4 vCPUs (AMD EPYC, Intel Xeon).", "r²SCAN relaxation, 127 runs (156 atoms): 95 to 758 s each on 16 vCPUs (AMD EPYC, Intel Xeon).", "HSE06 single point, 4 runs (156 atoms): 324 to 595 s each on 16 vCPUs (AMD EPYC, Intel Xeon)."]}